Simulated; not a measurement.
{"formula": "CaHgO2", "space_group": "R-3m", "property": "Seebeck coefficient against doping and temperature", "of": {"carriers": "holes"}, "method": {"name": "Boltzmann equation at a constant relaxation time, on r²SCAN's bands with spin–orbit coupling", "program": "The DFT code and BoltzTraP2 26.3.1", "known_error": "In our only tests with gaps over 1 eV in r²SCAN, on three oxides and TiCoSb, whose gaps reach 2.2 eV, it fell short of all 14 measured coefficients, typically by a third."}, "notes": ["BoltzTraP2 interpolated the bands from 279 k-points that symmetry leaves distinct, and misses further points near the edges by about 1 meV.", "Each mass is that of one parabolic band with as many holes and the same conductivity or Seebeck coefficient.", "The values without an axis are for grains of all orientations side by side.", "While one sign of carrier conducts, the coefficient depends on how the relaxation time changes with energy, and not on its length. The second set of values has scattering in proportion to the density of states, which in doped crystals missed measurements by more, nearly always falling short, and sometimes had the wrong sign.", "Doping only moves the Fermi level in the static crystal's bands, which is crude at 10²¹ per cm³. Phonon drag and polarons are left out, and whether the crystal can be so doped or so heated isn't calculated.", "The remaining notes are on the crystal's structure and ground state.", "The gap in r²SCAN is typically 20 to 30% too narrow, by our tests."], "values": {"net_doping_per_cm3": [1e+18, 1e+19, 1e+20, 1e+21], "seebeck_coefficient_microvolt_per_K": {"300 K": [555, 360, 184, 82], "600 K": [688, 491, 301, 147], "900 K": [766, 568, 373, 197]}, "seebeck_coefficient_with_scattering_by_density_of_states_microvolt_per_K": {"300 K": [477, 282, 111, 34], "600 K": [589, 391, 203, 69], "900 K": [661, 463, 269, 106]}, "seebeck_coefficient_by_axis_microvolt_per_K": {"a": {"300 K": [542, 346, 172, 82], "600 K": [679, 482, 293, 146], "900 K": [760, 562, 368, 194]}, "c": {"300 K": [566, 370, 192, 81], "600 K": [694, 497, 305, 148], "900 K": [770, 572, 376, 198]}}, "conductivity_over_relaxation_time_1e18_per_ohm_m_s": {"300 K": [0.019, 0.19, 1.8, 16], "600 K": [0.017, 0.16, 1.6, 15], "900 K": [0.015, 0.15, 1.5, 14]}, "conductivity_over_relaxation_time_by_axis_1e18_per_ohm_m_s": {"a": {"300 K": [0.012, 0.12, 1.1, 8.7], "600 K": [0.0097, 0.097, 0.94, 8.4], "900 K": [0.0084, 0.084, 0.83, 7.6]}, "c": {"300 K": [0.032, 0.32, 3.1, 29], "600 K": [0.03, 0.3, 3.0, 28], "900 K": [0.028, 0.27, 2.7, 26]}}, "fermi_level_below_the_valence_band_top_eV": {"300 K": [-0.1, -0.04, 0.04, 0.17], "600 K": [-0.27, -0.15, -0.02, 0.15], "900 K": [-0.47, -0.29, -0.11, 0.11]}, "conductivity_mass_in_electron_masses": {"300 K": [1.5, 1.5, 1.6, 1.8], "600 K": [1.7, 1.7, 1.7, 1.9], "900 K": [1.9, 1.9, 1.9, 2.1]}, "seebeck_mass_in_electron_masses": {"300 K": [1.6, 1.6, 1.8, 2.8], "600 K": [2.3, 2.3, 2.4, 3.0], "900 K": [2.8, 2.8, 2.8, 3.1]}, "highest_power_factor_over_relaxation_time_1e10_W_per_m_K2_s": {"300 K": 10, "600 K": 33, "900 K": 53}, "doping_at_that_power_factor_per_cm3": {"300 K": 1e+21, "600 K": 1e+21, "900 K": 1e+21}, "seebeck_coefficient_at_that_power_factor_microvolt_per_K": {"300 K": 82, "600 K": 147, "900 K": 197}, "with_a_coefficient_of_at_least_100_microvolt_per_K": {"highest_power_factor_over_relaxation_time_1e10_W_per_m_K2_s": {"300 K": 9.1}, "doping_at_that_power_factor_per_cm3": {"300 K": 6e+20}, "seebeck_coefficient_at_that_power_factor_microvolt_per_K": {"300 K": 101}}, "gap_of_these_bands_eV": 2.8}, "structure": {"cell": {"a": 3.575, "c": 18.699}, "sites": [["Ca", "3a", 0, 0, 0], ["Hg", "3b", 0, 0, 0.5], ["O", "6c", 0, 0, 0.3949]], "relaxed_in": "r²SCAN", "starting_structure": "a calculated one from the Materials Project"}, "ground_state": {"method": "r²SCAN", "program": "dft", "energy_above_hull_meV_per_atom": 0, "magnetic_order": "none"}, "notes_on_the_results": {"notes": ["The bands have a gap of 2.80 eV, against a gap of 2.82 eV without spin–orbit coupling.", "Within 0.3 eV of their top, the valence bands have maxima at the zone-boundary point k = (0, 0, 1.5) (one valley) and at the zone-boundary point k = (0, 0, 1.5) (one valley, 0.12 eV lower). Here k is in the reciprocal axes of the conventional cell. Valleys with a barrier of under 15 meV between them count as one.", "The highest power factor is sought among the dopings of 10¹⁷ to 10²¹ per cm³ that give the coefficient the carriers' own sign, and leave the Fermi level within 0.5 eV of the gap. At 300, 600 and 900 K it is still rising at one of those limits. At 300 K its coefficient is under 100 μV/K in size, so the carriers' own conduction of heat would leave a poor thermoelectric."]}, "run_times": {"this_property": ["r²SCAN+SOC single point with band energies, 2 runs (4 atoms, 196 k-points): 11 s (bands at 66 k-points) and 19 s (bands at 98 k-points) on 4 vCPUs.", "r²SCAN+SOC single point with band energies (4 atoms, 196 k-points, bands at 155 k-points): 8 s on 16 vCPUs (AMD EPYC).", "BoltzTraP2, band interpolation and Boltzmann transport (4 atoms, 5 bands, 279 irreducible k-points): 9 s on 4 vCPUs (AMD EPYC).", "BoltzTraP2, band interpolation and search for valleys (4 atoms, 5 bands, 279 irreducible k-points): 5 s on 4 vCPUs (AMD EPYC).", "Together these used 5.1 vCPU-minutes."]}}